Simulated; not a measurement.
{"formula": "TiFe4P2", "space_group": "P4_2/mnm", "property": "plasma frequency and Fermi velocity", "method": {"name": "r²SCAN", "program": "The DFT code and BoltzTraP2 26.3.1", "known_error": "In our tests on 28 metals, its plasma frequencies missed the measured ones by 13% in the median and were mostly too high, most of all in the magnets Fe and FeSn, at 1.7 and 2.6 times the measured."}, "notes": ["BoltzTraP2 interpolated the bands from 774 irreducible k-points. The sums over the Fermi surface are at 300 K, without spin–orbit coupling. The plasma frequency is Drude's, unscreened. All electrons are taken to have one mean free path λ, which isn't calculated. Correlations that make electrons heavier are left out.", "These are the figures of the magnetic order that is given, and can change much with that order.", "The remaining notes are on the crystal's structure and ground state.", "r²SCAN puts the magnetic metals Cr, Fe and Co too low in energy beside many of their compounds, so one that has been made can seem unstable, most of all where that element is among its competing phases.", "r²SCAN can give a metal moments that are too large, or that the real one lacks, and can choose the wrong order."], "structure": {"cell": {"a": 6.938, "c": 3.568}, "sites": [["Ti", "2a", 0, 0, 0], ["Fe", "8i", 0.1601, 0.5922, 0], ["P", "4f", 0.296, 0.296, 0]], "relaxed_in": "r²SCAN", "starting_structure": "a calculated one from the Alexandria database"}, "values": {"plasma_frequency_eV": 3.2, "rms_fermi_velocity_1e5_m_per_s": 2.77, "resistivity_times_mean_free_path_1e-16_ohm_m2": 15.5, "lowest_plasma_frequency_eV": 3.06, "highest_plasma_frequency_eV": 3.46, "resistivity_times_mean_free_path_along_best_axis_1e-16_ohm_m2": 13.8, "resistivity_times_mean_free_path_along_worst_axis_1e-16_ohm_m2": 16.5, "spin_polarisation_of_current_percent": 32}, "ground_state": {"method": "r²SCAN", "program": "dft", "energy_above_hull_meV_per_atom": 96, "magnetic_order": "ferromagnetic"}, "notes_on_the_results": {"notes": ["The plasma frequency is 3.06 eV in the ab plane and 3.46 along c, with a root mean square of 3.20.", "The resistivity times λ is 16.5 × 10⁻¹⁶ Ω m² in the ab plane and 13.8 along c, with a harmonic mean of 15.5.", "The mean plasma frequency is 2.60 eV for the majority spin and 1.87 eV for the minority spin, which add in squares. In these sums the two spins have 0.23 and 0.40 states per eV and atom, with root-mean-square velocities of 3.74 and 2.02 × 10⁵ m/s. With one relaxation time, the current's spin polarisation is 32%, in favour of the majority spin."]}, "run_times": {"this_property": ["r²SCAN single point with band energies, 8 runs (14 atoms, 504 k-points, spin-polarised): from 23 s (bands at 60 k-points) to 53 s (bands at 320 k-points) on 16 vCPUs (Intel Xeon), summing to 4.8 min.", "BoltzTraP2, band interpolation and Boltzmann transport, 4 runs (14 atoms, 17 bands): from 4 s (60 irreducible k-points) to 11 s (774 irreducible k-points) on 4 vCPUs (AMD EPYC), summing to 27 s.", "Together these used 79 vCPU-minutes."]}}